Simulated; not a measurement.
{"material": "amorphous Ga₅₀Hf₅₀ oxide", "nominal_atomic_percent": {"Ga": 18.18, "Hf": 18.18, "O": 63.64}, "how_its_cells_were_made": "The learned potential PET-MAD-S 1.6 cooled 6 melts of about 99 atoms (starting temperature 4100 to 4500 K) at 91 to 99 K/ps, with its pressure corrected to DFT's, to 45% of their starting temperature, and then to 300 K in a few ps. VASP, in r²SCAN+rVV10 without spin, then relaxed each glass's atoms and volume at 0 K. Springs kept the hot anions from pairing. So fast a quench leaves more disorder than a real glass has, and the composition may really crystallise or unmix.", "cell": "Number 1 of 6. One cell's values scatter about the glass's.", "atoms_in_the_cell": {"Ga": 18, "Hf": 18, "O": 63}, "structure": {"method": "A learned potential's quench, last relaxed in r²SCAN+rVV10 by our DFT code.", "cubic_cell_side_angstrom": 10.78, "positions_angstrom": {"Ga": [[7.09, 10.61, 0.94], [7.2, 8.49, 6.47], [9.02, 10.54, 5.76], [7.77, 3.29, 9.45], [10.29, 0.92, 0.72], [8.9, 10.11, 2.88], [2.56, 10.16, 1.77], [2.4, 5.49, 5.13], [8.75, 10.02, 8.95], [7.81, 2.2, 4.03], [10.25, 7.34, 5.68], [4.85, 3.55, 8.6], [3.57, 7.97, 10.35], [2.57, 5.46, 9.99], [1.28, 2.63, 5.39], [8.75, 5.28, 3.89], [1.65, 9.32, 6.63], [3.45, 0.58, 6.4]], "Hf": [[3.84, 0.64, 9.93], [2.91, 8.18, 4.11], [3.6, 5.28, 2.26], [0.28, 7.41, 9.02], [4.44, 6.72, 7.62], [1.81, 2.38, 1.89], [5.84, 6.06, 4.44], [5.68, 10.0, 4.14], [0.2, 7.16, 2.32], [6.47, 0.93, 7.16], [10.68, 4.28, 7.6], [0.39, 1.14, 8.3], [5.26, 2.47, 1.29], [7.05, 4.21, 6.63], [10.66, 4.53, 0.22], [7.09, 7.77, 9.51], [7.53, 4.98, 1.26], [4.7, 2.79, 4.54]], "O": [[8.55, 3.59, 3.16], [0.97, 8.39, 5.19], [8.83, 4.51, 10.34], [1.81, 8.55, 2.44], [4.41, 6.99, 3.24], [0.01, 2.42, 6.66], [2.07, 4.33, 0.89], [10.62, 6.45, 7.25], [10.21, 6.33, 4.16], [7.85, 5.73, 5.5], [5.64, 0.64, 0.37], [7.02, 3.09, 0.48], [0.91, 9.09, 8.25], [0.84, 5.26, 9.25], [7.62, 2.21, 5.89], [9.71, 5.48, 1.78], [5.35, 5.48, 6.41], [8.69, 0.61, 1.53], [3.35, 1.15, 1.24], [3.48, 6.44, 0.57], [9.15, 8.11, 9.0], [7.02, 6.47, 0.13], [1.25, 4.46, 5.98], [5.36, 2.79, 6.98], [10.75, 2.69, 1.0], [7.0, 9.81, 2.67], [0.98, 0.42, 1.73], [3.74, 5.01, 8.59], [3.7, 3.09, 2.67], [3.16, 6.94, 6.0], [9.77, 8.64, 2.49], [1.95, 6.22, 3.42], [6.64, 7.16, 7.62], [1.6, 0.4, 6.69], [5.93, 8.15, 5.07], [1.11, 2.62, 3.63], [4.35, 2.66, 10.12], [7.45, 1.64, 8.72], [8.76, 4.12, 7.66], [9.16, 0.63, 4.16], [10.08, 0.24, 9.84], [0.45, 6.9, 0.29], [6.28, 3.96, 4.62], [8.94, 8.62, 5.75], [5.01, 0.8, 5.3], [7.12, 9.74, 7.95], [3.36, 9.49, 5.81], [7.28, 6.08, 3.0], [3.89, 9.83, 3.2], [6.47, 4.39, 8.69], [7.14, 10.41, 5.58], [3.06, 2.31, 5.69], [7.64, 9.47, 10.48], [0.01, 2.95, 9.14], [5.03, 7.96, 9.28], [2.05, 1.07, 9.39], [5.43, 4.6, 1.73], [3.94, 4.78, 4.38], [2.54, 7.19, 8.99], [9.58, 0.05, 7.41], [6.1, 1.74, 3.14], [4.52, 0.44, 7.99], [3.25, 9.63, 0.11]]}}, "density": {"method": "The volume that VASP's r²SCAN+rVV10 gave after the learned potential's quench.", "known_error": "It was 4% from the measured density (root mean square) in 45 oxide glasses and dense films.", "g_per_cm3": 7.26}, "thermal_conductivity": {"method": "Calculated by the harmonic theory of Allen and Feldman, in r²SCAN+rVV10 without spin, by our plane-wave PAW DFT code. That relaxed the cell's atoms again at its volume, to 0.003 eV/Å, and found its force constants by perturbation theory, at 500 eV and Γ. They were interpolated to 4×4×4 wavevectors, with the long-ranged forces of the Born charges. A mode's diffusivity sums its couplings to the others by the heat flux, and we gave that sum's delta function a Gaussian's standard deviation of 1.1 meV, which is four spacings of the lower half of the modes. The modes have Bose–Einstein statistics, and the structure is frozen at every temperature. Anharmonicity, the long free paths of sound waves, any electrons' heat and a film's interfaces are left out.", "known_error": "It usually reads low, and it failed its check on films. For about 55 bulk oxide glasses at room temperature, it gave a median 0.8 of the measured value, and 0.65 to 1.1 for eight in ten. About a quarter of those were measured as diffusivities, which we multiplied by our own heat capacities. For 19 oxide and nitride films the median was 0.8 too, but that range was 0.5 to 1.6, and it predicted the changes between one laboratory's films no better than assuming none. In–Zn and In–Ga–Zn oxides read 0.45 to 0.75, and no oxide of Hf or Zr could be checked. Other temperatures are nearly unchecked, and the cold values can be much lower still, as Si₃N₄'s was at 100 K.", "at_300_k_w_per_m_k": 0.773, "along_x_y_and_z_at_300_k_w_per_m_k": [0.725, 0.791, 0.803], "by_temperature_w_per_m_k": {"100 K": 0.403, "150 K": 0.542, "200 K": 0.645, "250 K": 0.719, "300 K": 0.773, "400 K": 0.841, "500 K": 0.879, "600 K": 0.902}}, "dielectric_response": {"method": "Perturbation theory in r²SCAN+rVV10 by our DFT code, on a shifted 2×2×2 mesh, with the ions' part from the harmonic modes at Γ. One soft mode can dominate that part in a cell.", "known_error": "These weren't themselves checked against measurements. In 356 oxide cells both constants were a median 2% above those of a method in VASP, whose static constant erred by about 25% against measured oxides. That one was 1.6 to 1.8 times too high for five of nine films with much La or Zr, and only 0.4 to 0.6 of the four highest measured constants, those of Nb₂O₅, SrTa₂O₆, LaLuO₃ and a bismuth borate.", "electronic_dielectric_constant": 3.85, "static_dielectric_constant": 13.9, "mean_born_charges_e": {"Ga": 3.01, "Hf": 4.78, "O": -2.22}}, "run_times": ["r²SCAN+rVV10 relaxation, perturbation theory with a field and Allen–Feldman sums in our DFT code (99 atoms): 771 s on 16 vCPUs (AMD EPYC)."]}